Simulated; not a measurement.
{"step": "AlH(iPr-amd)* → AlH* + iPr-amd*", "abbreviations": {"iPr-amd": "N,N'-diisopropylacetamidinate, C8H17N2"}, "face": "θ-CuAl₂(101)", "about": "Part of a network of reactions for the thermal atomic layer deposition of CuAl2 on itself. The slab was cut from the crystal at rev-vdW-DF2's lattice (a = 6.044, c = 4.870 Å), and is 6.3 Å thick, with its lowest 42% of atoms held and Al and Cu outermost. In rev-vdW-DF2 its surface energy is 20% above that of the lowest face that was tried, (001), at chemical potentials midway between those of the film's equilibria with its two neighbouring solids. In rev-vdW-DF2's tests of this slab with Cl, CO and an adatom, a finer k-mesh than the energies' moved an energy of adsorption by up to 0.03 eV (2.5%), a wider cell (where the site was the same) by 0.01 eV (1.1%), and more held layers by 0.11 eV (10.4%), where the percentages are of those energies' mean size. By rev-vdW-DF2's static energies this ending would take up more Al even at the film's Al-poor limit, so a lone fragment here binds to a face that would probably be partly covered. The film is taken to be this form of the crystal, though it may grow in another, or be amorphous.", "method": "Plane-wave PAW DFT in our DFT code. rev-vdW-DF2 made the structures and vibrations, from starts that learned potentials proposed, and r²SCAN+rVV10, optB88-vdW and RPBE are single points on those structures. optB88-vdW is close kin to rev-vdW-DF2, so their agreement shows little, and RPBE has no dispersion, so it binds large fragments too weakly. A star marks what is adsorbed. Each fragment is alone in its cell on a clean face, where a film that grows is crowded and rough. Energies are electronic, with no zero-point energy unless they say so. The slab is Al64Cu32, with its lowest 40 atoms held, in a cell of 1.88 nm² by 25 Å, with a dipole correction. Its k-mesh is 2×2 shifted for structures and 2×2 shifted for energies, which are extrapolated from a Gaussian smearing of 0.2 eV. Each energy had a search for lower electronic states. rev-vdW-DF2's also tested for a magnet, and the other methods have spin only where it found one. Wavenumbers are with the slab held still, so by the reduced mass the stretch of a bond to one of its atoms is too low, by up to about half where that atom is much the lighter. Reactants and products are each at their lowest found, and apart, from runs that aren't among those timed here. Atoms count as bonded within 1.22 times the sum of their covalent radii plus 0.1 Å, and hollows of different stacking aren't told apart.", "search": "The learned potential PET-MAD began 32 scans, and refined the lowest, which it also tried at 24 other places. Another learned potential climbed from 32 copies of the lowest tops. DFT tried 3 of the lowest paths, and a lower one may exist. Moves between sites and conformers are taken to be faster than the step. One calculator jumped between all these structures, which is the likely cause of any warning on its trajectory's energy.", "known_errors": ["Against 15 barriers of small molecules on Ru, Rh, Ir and NiAl, derived from measurements (three are those of functionals that match molecular beams, one of them RPBE), the mean absolute error was 0.41 eV (46% of the mean size) in rev-vdW-DF2, 0.50 (55%) in r²SCAN+rVV10, 0.35 (39%) in optB88-vdW and 0.16 (18%) in RPBE. On average rev-vdW-DF2 put the 7 from the gas 0.56 eV (77%) too low, the 5 splittings on the surface 0.29 eV (31%) too low and the 3 recombinations 0.28 eV (22%) too high. In rev-vdW-DF2, 29 differences between them of over 0.2 eV (0.87 on average) were 58% off, and 86% had the right sign. So rev-vdW-DF2 missed our pass mark (0.2 eV and 25%, with differences under 50% off and 85% right in sign). RPBE met it. Trends between faces are barely tested. No measured case had a halogen, a precursor or a large ligand, or was on Mo or a silicide.", "In all 26 whole reactions that were checked against tabulated enthalpies (of metal halides, carbonyls and RuO₄), all four methods put the way from the gaseous precursor to the film too far uphill, by a mean 1.6 to 1.9 eV a molecule (47% to 57% of the mean size). Their spread doesn't show this error, and how it's shared among the steps is unknown.", "A random 162 steps were searched again on PET-MAD alone, about three times as hard and from another seed. In rev-vdW-DF2 its top was over 0.1 eV lower (about 14% of a typical barrier) in 24, and that much higher in 11. Only 10 of the lower ones were converged saddles that lead to the products, and those were at most 0.5 eV lower.", "As a test of the program alone, VASP made r²SCAN+rVV10 single points on the same structures for 1099 steps of smaller fragments without spin. Its barriers differed from our DFT code's by a mean 0.004 eV (0.6% of their mean size), and by at most 0.03."], "outcome": "The top is a saddle that was converged on DFT's forces, with a negative curvature along its mode. DFT relaxations from its two sides gave the structures before and after it. Those could stop at 0.05 eV/Å, so either may be a shelf and no true minimum.", "top_above_the_reactants_eV": {"rev-vdW-DF2": 0.82, "r²SCAN+rVV10": 0.85, "optB88-vdW": 0.8, "RPBE": 1.49, "range": "0.69 eV, 70% of their mean size (0.05 eV without RPBE)"}, "reaction_energy_eV": {"rev-vdW-DF2": 0.41, "r²SCAN+rVV10": 0.32, "optB88-vdW": 0.48, "RPBE": 0.95, "range": "0.63 eV, 117% of their mean size (0.16 eV without RPBE)", "signs": "agree"}, "rates": {"about": "By transition-state theory, at kT/h over the highest in free energy of the top and the two sides, with no tunnelling, diffusion or count of equivalent paths. Where two fragments meet, a constant is per site, and is to be multiplied by both coverages. The adsorbate's atoms vibrate harmonically on a rigid slab, with imaginary modes and those under 50 cm⁻¹ raised to that, which understates the entropy of what is loosely bound.", "°C": [200, 300, 400], "forward": {"rev-vdW-DF2_zero_point_change_to_the_top_eV": -0.03, "rev-vdW-DF2_prefactor_over_the_top_at_300_°C_per_s": "4.1e+11", "log10_rate_constant_per_s": {"rev-vdW-DF2": [3.2, 4.7, 5.7], "r²SCAN+rVV10": [2.9, 4.5, 5.5], "optB88-vdW": [3.4, 4.9, 5.9], "RPBE": [-3.9, -1.2, 0.7], "range": [7.3, 6.1, 5.2], "range_without_RPBE": [0.5, 0.4, 0.4]}}, "backward": {"rev-vdW-DF2_zero_point_change_to_the_top_eV": 0.01, "rev-vdW-DF2_prefactor_over_the_top_at_300_°C_per_s": "6.2e+11", "log10_rate_constant_per_s": {"rev-vdW-DF2": [7.2, 8.0, 8.6], "r²SCAN+rVV10": [6.0, 7.0, 7.7], "optB88-vdW": [8.2, 8.8, 9.3], "RPBE": [5.9, 6.9, 7.6], "range": [2.3, 1.9, 1.7], "range_without_RPBE": [2.2, 1.8, 1.6]}}}, "in_rev-vdW-DF2": {"apart": {"AlH(iPr-amd)*": "Al to 1 Al and 1 Cu; H to 1 Al", "AlH*": "Al to 5 Al and 1 Cu", "iPr-amd*": "C to 1 Al; N to 1 Al and 1 Cu; N to 1 Al"}, "along_the_path": {"before": {"eV_against_the_top_on_the_structures_mesh": -0.28, "parting_Al1–N18_Å": 2.02, "bonded": "Al to 2 Al and 1 Cu; C to 1 Al; N to 1 Al (×2)"}, "top": {"eV_against_the_top_on_the_structures_mesh": 0.0, "parting_Al1–N18_Å": 2.88, "bonded": "Al to 3 Al and 1 Cu; C to 1 Al; N to 1 Al (×2)"}, "after": {"eV_against_the_top_on_the_structures_mesh": -0.03, "parting_Al1–N18_Å": 3.52, "bonded": "Al to 2 Al and 1 Cu; C to 1 Al; N to 1 Al (×2)"}}, "at_the_top": {"bonds_to_the_slab_Å": {"Al1–Cu(s)": [2.32], "Al1–Al(s)": [2.76, 2.85, 3.09], "C6–Al(s)": [2.43], "N7–Al(s)": [1.97], "N18–Al(s)": [2.01]}, "own_bonds_Å": {"C2–C6": 1.5, "C6–N7": 1.33, "N7–C8": 1.46, "C8–C10": 1.53, "C8–C14": 1.53, "C6–N18": 1.35, "N18–C19": 1.48, "C19–C21": 1.53, "C19–C25": 1.53, "Al1–H29": 1.6}, "bader_charge_e": -0.45, "bader_charges_e": {"Al1": 1.23, "C2": 0.02, "C6": 0.96, "N7": -1.35, "C8": 0.36, "C10": 0.01, "C14": 0.01, "N18": -1.35, "C19": 0.34, "C21": 0.02, "C25": 0.01}, "work_function_eV": {"clean": 4.58, "with_it": 3.9}, "d_band_centre_of_the_bonded_atoms_when_clean_eV": -3.3, "largest_move_of_a_slab_atom_Å": 0.45, "wavenumbers_cm-1": "68i 36 58 71 79 104 108 112 125 139 158 172 203 204 226 238 249 264 277 302 309 338 362 393 400 424 456 491 579 593 681 773 788 856 895 896 912 922 926 986 1009 1059 1107 1114 1122 1130 1147 1200 1289 1295 1304 1318 1341 1346 1351 1365 1369 1393 1419 1421 1425 1430 1432 1439 1442 1450 1454 1460 1483 1828 2784 2833 2934 2935 2937 2939 2967 2998 3000 3001 3002 3008 3010 3019 3020 3041 3080", "structure_Å": "Al1 0.00 0.00 1.59; C2 -0.33 -3.53 4.14; H3 -1.29 -3.23 4.58; H4 -0.20 -4.61 4.34; H5 0.47 -2.98 4.64; C6 -0.33 -3.28 2.66; N7 -1.36 -3.50 1.84; C8 -2.73 -3.83 2.24; H9 -3.24 -3.99 1.27; C10 -2.86 -5.14 3.02; H11 -3.91 -5.47 2.99; H12 -2.25 -5.93 2.55; H13 -2.56 -5.04 4.07; C14 -3.45 -2.66 2.92; H15 -4.52 -2.89 3.02; H16 -3.36 -1.74 2.31; H17 -3.06 -2.45 3.92; N18 0.72 -2.77 1.97; C19 2.12 -2.89 2.42; H20 2.70 -2.83 1.47; C21 2.62 -1.75 3.30; H22 3.69 -1.91 3.52; H23 2.53 -0.78 2.79; H24 2.08 -1.68 4.26; C25 2.46 -4.26 3.02; H26 2.16 -4.35 4.07; H27 3.55 -4.42 2.96; H28 1.98 -5.08 2.45; H29 0.15 0.17 3.17; Al(s) 1.47 -0.19 -0.73; Cu(s) -1.17 -0.49 -0.36; Al(s) -1.15 2.06 0.00; Al(s) -0.37 -2.78 0.29"}}, "notes": ["Whatever has over nine atoms other than H is in a wider cell than the rest. Each energy is taken against its own cell's clean slab."], "run_times": ["a search for a fragment's poses with the learned potential PET-MAD (125 atoms): 1,665 s on 16 vCPUs (AMD EPYC).", "a search for a step's saddles with the learned potential PET-MAD (125 atoms): 2,524 s on 16 vCPUs (AMD EPYC).", "rev-vdW-DF2 search for a saddle and its ends in our DFT code, with the learned potential PET-MAD choosing the steps (125 atoms): 926 s on 16 vCPUs (AMD EPYC).", "rev-vdW-DF2 relaxation of a slab in our DFT code (96 atoms): 142 s on 16 vCPUs (Intel Xeon).", "rev-vdW-DF2 single point on a slab in our DFT code, with a search for lower electronic states, 3 runs (96 to 125 atoms): 40 to 200 s each on 16 vCPUs (AMD EPYC, Intel Xeon).", "r²SCAN+rVV10 single point on a slab in our DFT code, with a search for lower electronic states, 2 runs (96 to 125 atoms): 111 to 136 s each on 16 vCPUs (AMD EPYC, Intel Xeon).", "optB88-vdW single point on a slab in our DFT code, with a search for lower electronic states, 2 runs (96 to 125 atoms): 31 to 71 s each on 16 vCPUs (AMD EPYC, Intel Xeon).", "RPBE single point on a slab in our DFT code, with a search for lower electronic states, 2 runs (96 to 125 atoms): 27 to 34 s each on 16 vCPUs (AMD EPYC).", "searches for saddles and their ends with a learned potential, and not DFT (125 atoms): 37 s on one shared H100.", "rev-vdW-DF2 force constants of an adsorbate by finite differences in our DFT code, 5 runs (125 atoms): 762 to 882 s each on 16 vCPUs (AMD EPYC)."]}